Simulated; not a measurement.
{"formula": "CrO3", "space_group": "Amm2", "property": "electric field gradients and quadrupole couplings", "method": {"name": "r²SCAN+rVV10", "program": "dft", "known_error": "In our tests on 74 crystals, 83 quadrupole couplings of various elements lay typically 10% from the measured ones, and within 25% four times in five, though small ones can be far off."}, "notes": ["The gradients are for atoms at rest. Vzz is the tensor's principal value of largest size. A coupling is the size of eQVzz/h, for the isotope's tabulated quadrupole moment Q (Stone, IAEA, INDC(NDS)-0833, 2021). A site's number counts its element's sites in the structure's order.", "The remaining notes are on the crystal's structure and ground state.", "The gap in r²SCAN+rVV10 is typically 20 to 30% too narrow, by our tests."], "structure": {"cell": {"a": 3.04, "b": 7.381, "c": 5.146}, "sites": [["Cr", "2a", 0, 0, 0], ["O", "2b", 0.5, 0, 0.172], ["O", "4d", 0, 0.1695, 0.8173]], "relaxed_in": "r²SCAN+rVV10", "starting_structure": "a calculated one from the Alexandria database"}, "values": {"sites": {"Cr": {"Vzz_1e21_V_per_m2": 5.53, "asymmetry": 0.28, "isotope": "53Cr", "quadrupole_coupling_size_MHz": 20.0, "highest_NQR_line_MHz": 10.1}, "O1": {"Vzz_1e21_V_per_m2": -7.66, "asymmetry": 0.26, "Vzz_axis": "along b", "isotope": "17O", "quadrupole_coupling_size_MHz": 4.74, "highest_NQR_line_MHz": 1.41}, "O2": {"Vzz_1e21_V_per_m2": -5.72, "asymmetry": 0.21, "Vzz_axis": "at 71° to its shortest bond (to Cr)", "isotope": "17O", "quadrupole_coupling_size_MHz": 3.54, "highest_NQR_line_MHz": 1.05}}}, "ground_state": {"method": "r²SCAN+rVV10", "program": "dft", "energy_above_hull_meV_per_atom": 101, "magnetic_order": "none"}, "notes_on_the_results": {"notes": ["By Löwdin's projections, O1's p orbital along the axis of Vzz holds 1.69 electrons, and the two across it 1.53 each on average; O2's p orbital along the axis of Vzz holds 1.58 electrons, and the two across it 1.44 each on average. These counts move charge from anions to cations, so they compare only between sites with like neighbours, and to about 0.03 electron. In our tests an imbalance of under 0.2 electron followed the gradient poorly.", "The remaining notes are on the crystal's structure and ground state.", "Another structure of this formula, one from the Materials Project in space group Ama2, lies 59 meV per atom below the crystal."]}, "run_times": {"this_property": ["r²SCAN+rVV10 single point with electric field gradients (4 atoms, 588 k-points): 12 s on 4 vCPUs (Intel Xeon).", "r²SCAN+rVV10 single point (4 atoms, 588 k-points): 9 s on 4 vCPUs (Intel Xeon).", "Together these used 84 vCPU-seconds."]}}